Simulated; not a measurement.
{"formula": "K2Ce2MnSe6", "space_group": "C2/m", "property": "magnetic ordering temperature, exchange couplings and magnons", "method": {"name": "r²SCAN+rVV10 fit to collinear orders' energies, with a classical Monte Carlo", "program": "The DFT code and UppASD 6.0.2", "known_error": "On insulators in our tests, it came within a quarter of the measured ordering temperature for 8 of 17, and was mostly too high."}, "notes": ["These values belong to the calculated collinear order, which may well not be the real one, and another order would have others.", "The couplings are from the energies of collinear orders, with the relaxed crystal held. 10 runs were made, in cells of up to 22 atoms. The k-meshes have 30 to 32 points.", "The Curie–Weiss temperature is much rougher than an ordering temperature, and can have the wrong sign where couplings compete.", "A coupling's neighbours are the number of such pairs that an atom of its first site has, on average.", "With the same couplings, quantum spins S would have mean-field and Curie–Weiss temperatures (S + 1)/S times as large as these classical ones.", "For Cr, Mn, Fe and Ni, r²SCAN's couplings are about 1.2 to 2.2 times too strong (judging by Alaei et al., arXiv:2504.15764). Classical spins order too low, which partly hides that in the temperature.", "The remaining notes are on the crystal's structure and ground state.", "r²SCAN leaves the 4f electron of trivalent Ce at the Fermi level, which can make an insulator a metal. A partly filled 4f shell has several states in r²SCAN, and a calculation can end in one that is up to 0.1 eV per atom above the lowest.", "Without a U, the gap in r²SCAN+rVV10 of a compound with moments on an open d shell can be several times too narrow.", "r²SCAN+rVV10 can choose the wrong magnetic order, or give one to a crystal that really has none."], "caution": "Some of these results are doubtful; see the notes after them.", "values": {"curie_temperature_K": 23, "mean_field_temperature_K": 47, "curie_weiss_temperature_K": 47, "model_keeps_the_order": true, "magnon_bandwidth_meV": 7.4, "mean_spins_with_what_they_induce_μB": {"Mn": 5.0}, "chief_couplings": [{"pair": "Mn–Mn", "distance_Å": 7.1, "neighbours": 4, "J_meV": 2.02}, {"pair": "Mn–Mn", "distance_Å": 7.12, "neighbours": 2, "J_meV": 2.09}]}, "structure": {"cell": {"a": 7.118, "b": 12.281, "c": 8.024, "beta": 107.18}, "sites": [["K", "4g", 0, 0.1672, 0], ["Ce", "4h", 0, 0.3335, 0.5], ["Mn", "2c", 0, 0, 0.5], ["Se", "4i", 0.2531, 0, 0.3019], ["Se", "8j", 0.2302, 0.1623, 0.7012]], "relaxed_in": "r²SCAN+rVV10", "starting_structure": "a calculated one from the Alexandria database"}, "ground_state": {"method": "r²SCAN+rVV10", "program": "dft", "energy_above_hull_meV_per_atom": 82, "magnetic_order": "ferromagnetic", "kind_of_order_is_decided_in_this_method": false}, "notes_on_the_results": {"notes": ["They are fitted to E = −Σ J e·e over pairs of unit vectors, so a positive J favours parallel spins. There are 4 couplings, out to 9.0 Å, which take in those of longer bonds. Of the couplings, 2 are too small to tell from none, and taken as none. The fit misses the energies by 0.04 meV per spin, where those energies span 8.3 meV per spin.", "All of one atom's couplings add up to: Mn +12.3 meV.", "In the model this order is stable against every small turn, so no spiral, canting or other order lies lower.", "In one direction its order has next to no stiffness, since its layers or chains are hardly coupled or since couplings cancel, and a lone layer or chain of such spins never quite orders. So the Monte Carlo's figure is only an estimate: the temperature at which the order spreads across the finite sample that was simulated, or across one of its layers. Whether and where the real crystal orders would depend on its anisotropy and on quantum fluctuations, which are left out.", "The magnons are from linear spin-wave theory without anisotropy, and some spins twist almost freely, at least in one direction, so no stiffness is given for the long waves.", "The remaining notes are on the crystal's structure and ground state.", "The magnetic order is undecided, since the lowest states are too close to rank with confidence.", "Its Ce comes out tetravalent, with no moment, which is doubtful in a compound without N, O, F or Cl: in our tests Ce was trivalent in all 30 such compounds that had a gap and a measured structure, though most of their formulas ask for that. So the real crystal, if it exists, may have moments on Ce, and then a narrower gap or none, whatever the method's usual error."]}, "run_times": {"this_property": ["r²SCAN+rVV10 single point, 10 runs (22 atoms, spin-polarised): from 22 s (30 k-points) to 60 s (32 k-points) on 16 vCPUs (Intel Xeon), summing to 6.0 min.", "UppASD, classical Heisenberg Monte Carlo temperature scan with the model's ground state and spin waves (1 spin and 3 couplings per cell, supercells of some thousands of spins): 44 s on 16 vCPUs (AMD EPYC).", "Together these used 1.8 vCPU-hours."]}}